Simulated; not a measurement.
{"formula": "NiP", "space_group": "Pbca", "property": "shifts of the vibrations at Γ with pressure", "method": {"name": "harmonic modes at Γ, from force constants by perturbation theory in r²SCAN, in cells with 2% less and more volume, with the shape and atoms relaxed", "program": "The DFT code, with our own scripts for the modes and their slopes", "known_error": "In our only test on a metal, Sb, the slope was nearly twice the measured one, while in 14 insulators without moments, half of 62 measured slopes, all under 10 cm⁻¹ per GPa, were met within 0.4."}, "notes": ["A Grüneisen parameter is −d ln ν/d ln V, and a slope is that times the frequency over the bulk modulus, both at zero pressure and 0 K.", "In our tests, two codes' Grüneisen parameters differed by up to 0.15 for lines above 170 cm⁻¹, and mostly by up to 0.4 for those from 90 to 150, and none under 90 was compared. For a line near 90 cm⁻¹ that pressure softens fast, they were −5.9 and −4.4.", "In our tests on 20 non-magnetic metals in r²SCAN, 1.5 times the k-points along each axis changed the highest line's Grüneisen parameter by 3% or less in 18, and by 10 and 14% in the other two.", "The k-points can move a metal's low modes far: in our tests a denser mesh raised one by half in one metal, and made a large imaginary one real in another."], "caution": "Some of these results are doubtful; see the notes after them.", "structure": {"cell": {"a": 4.851, "b": 6.873, "c": 5.997}, "sites": [["Ni", "8c", 0.0151, 0.1021, 0.1935], ["P", "8c", 0.1743, 0.1124, 0.5567]], "relaxed_in": "r²SCAN", "starting_structure": "a measured one from the Crystallography Open Database"}, "values": {"highest_mode_slope_cm-1_per_GPa": 4.2, "highest_mode_gruneisen_parameter": 1.77, "least_gruneisen_parameter_of_modes_from_50_cm-1": -0.8, "modes": [{"frequency_cm-1": 103, "symmetry": "Au", "allowed_in": "neither Raman nor infrared", "gruneisen_parameter": -0.8, "slope_cm-1_per_GPa": -0.5, "kinetic_energy_and_motion": "Ni 74%, P 26%"}, {"frequency_cm-1": 111, "symmetry": "B2u", "allowed_in": "infrared", "gruneisen_parameter": -0.1, "slope_cm-1_per_GPa": -0.1, "kinetic_energy_and_motion": "Ni 67%, P 33%"}, {"frequency_cm-1": 133, "symmetry": "Ag", "allowed_in": "Raman", "gruneisen_parameter": 0.2, "slope_cm-1_per_GPa": 0.1, "kinetic_energy_and_motion": "Ni 84%, P 16%"}, {"frequency_cm-1": 142, "symmetry": "B1u", "allowed_in": "infrared", "gruneisen_parameter": 1.4, "slope_cm-1_per_GPa": 1.2, "kinetic_energy_and_motion": "Ni 79%, P 21%"}, {"frequency_cm-1": 154, "symmetry": "B3g", "allowed_in": "Raman", "gruneisen_parameter": 0.5, "slope_cm-1_per_GPa": 0.5, "kinetic_energy_and_motion": "Ni 87%"}, {"frequency_cm-1": 159, "symmetry": "B2g", "allowed_in": "Raman", "gruneisen_parameter": 1.5, "slope_cm-1_per_GPa": 1.4, "kinetic_energy_and_motion": "Ni 87%"}, {"frequency_cm-1": 163, "symmetry": "B1g", "allowed_in": "Raman", "gruneisen_parameter": 1.1, "slope_cm-1_per_GPa": 1.1, "kinetic_energy_and_motion": "Ni 92%"}, {"frequency_cm-1": 165, "symmetry": "Au", "allowed_in": "neither Raman nor infrared", "gruneisen_parameter": 1.3, "slope_cm-1_per_GPa": 1.3, "kinetic_energy_and_motion": "Ni 76%, P 24%"}, {"frequency_cm-1": 170, "symmetry": "Ag", "allowed_in": "Raman", "gruneisen_parameter": 1.05, "slope_cm-1_per_GPa": 1.1, "kinetic_energy_and_motion": "Ni 84%, P 16%"}, {"frequency_cm-1": 176, "symmetry": "B3u", "allowed_in": "infrared", "gruneisen_parameter": 1.6, "slope_cm-1_per_GPa": 1.7, "kinetic_energy_and_motion": "Ni 95%"}, {"frequency_cm-1": 184, "symmetry": "Ag", "allowed_in": "Raman", "gruneisen_parameter": 1.06, "slope_cm-1_per_GPa": 1.2, "kinetic_energy_and_motion": "Ni 78%, P 22%"}, {"frequency_cm-1": 196, "symmetry": "B1g", "allowed_in": "Raman", "gruneisen_parameter": 2.31, "slope_cm-1_per_GPa": 2.8, "kinetic_energy_and_motion": "Ni 92%"}, {"frequency_cm-1": 197, "symmetry": "B2g", "allowed_in": "Raman", "gruneisen_parameter": 1.3, "slope_cm-1_per_GPa": 1.6, "kinetic_energy_and_motion": "Ni 94%"}, {"frequency_cm-1": 207, "symmetry": "B3u", "allowed_in": "infrared", "gruneisen_parameter": 2.01, "slope_cm-1_per_GPa": 2.6, "kinetic_energy_and_motion": "Ni 85%"}, {"frequency_cm-1": 208, "symmetry": "B1g", "allowed_in": "Raman", "gruneisen_parameter": 0.82, "slope_cm-1_per_GPa": 1.1, "kinetic_energy_and_motion": "Ni 82%, P 18%"}, {"frequency_cm-1": 209, "symmetry": "B2u", "allowed_in": "infrared", "gruneisen_parameter": 1.48, "slope_cm-1_per_GPa": 1.9, "kinetic_energy_and_motion": "Ni 96%"}, {"frequency_cm-1": 217, "symmetry": "B3g", "allowed_in": "Raman", "gruneisen_parameter": 2.57, "slope_cm-1_per_GPa": 3.4, "kinetic_energy_and_motion": "Ni 85%, P 15%"}, {"frequency_cm-1": 226, "symmetry": "Au", "allowed_in": "neither Raman nor infrared", "gruneisen_parameter": 1.85, "slope_cm-1_per_GPa": 2.6, "kinetic_energy_and_motion": "P 63%, Ni 37%"}, {"frequency_cm-1": 239, "symmetry": "B1u", "allowed_in": "infrared", "gruneisen_parameter": 1.08, "slope_cm-1_per_GPa": 1.6, "kinetic_energy_and_motion": "P 95%"}, {"frequency_cm-1": 251, "symmetry": "B2g", "allowed_in": "Raman", "gruneisen_parameter": 1.65, "slope_cm-1_per_GPa": 2.5, "kinetic_energy_and_motion": "Ni 57%, P 43%"}, {"frequency_cm-1": 261, "symmetry": "B3u", "allowed_in": "infrared", "gruneisen_parameter": 1.1, "slope_cm-1_per_GPa": 1.8, "kinetic_energy_and_motion": "P 71%, Ni 29%"}, {"frequency_cm-1": 261, "symmetry": "Au", "allowed_in": "neither Raman nor infrared", "gruneisen_parameter": 1.66, "slope_cm-1_per_GPa": 2.7, "kinetic_energy_and_motion": "Ni 51%, P 49%"}, {"frequency_cm-1": 262, "symmetry": "B3g", "allowed_in": "Raman", "gruneisen_parameter": 1.74, "slope_cm-1_per_GPa": 2.8, "kinetic_energy_and_motion": "Ni 67%, P 33%"}, {"frequency_cm-1": 270, "symmetry": "B2u", "allowed_in": "infrared", "gruneisen_parameter": 1.76, "slope_cm-1_per_GPa": 2.9, "kinetic_energy_and_motion": "P 61%, Ni 39%"}, {"frequency_cm-1": 275, "symmetry": "B1u", "allowed_in": "infrared", "gruneisen_parameter": 2.61, "slope_cm-1_per_GPa": 4.4, "kinetic_energy_and_motion": "Ni 82%, P 18%"}, {"frequency_cm-1": 300, "symmetry": "Ag", "allowed_in": "Raman", "gruneisen_parameter": 1.18, "slope_cm-1_per_GPa": 2.2, "kinetic_energy_and_motion": "P 79%, Ni 21%; stretches Ni–P"}, {"frequency_cm-1": 315, "symmetry": "B1g", "allowed_in": "Raman", "gruneisen_parameter": 1.29, "slope_cm-1_per_GPa": 2.5, "kinetic_energy_and_motion": "P 85%; stretches Ni–P"}, {"frequency_cm-1": 317, "symmetry": "B3g", "allowed_in": "Raman", "gruneisen_parameter": 0.59, "slope_cm-1_per_GPa": 1.1, "kinetic_energy_and_motion": "P 82%, Ni 18%; stretches P–P and Ni–P"}, {"frequency_cm-1": 334, "symmetry": "B1g", "allowed_in": "Raman", "gruneisen_parameter": 1.67, "slope_cm-1_per_GPa": 3.4, "kinetic_energy_and_motion": "P 84%, Ni 16%; stretches Ni–P"}, {"frequency_cm-1": 335, "symmetry": "B1u", "allowed_in": "infrared", "gruneisen_parameter": 1.66, "slope_cm-1_per_GPa": 3.4, "kinetic_energy_and_motion": "P 72%, Ni 28%; stretches Ni–P"}, {"frequency_cm-1": 337, "symmetry": "Ag", "allowed_in": "Raman", "gruneisen_parameter": 1.8, "slope_cm-1_per_GPa": 3.7, "kinetic_energy_and_motion": "P 79%, Ni 21%; stretches Ni–P"}, {"frequency_cm-1": 340, "symmetry": "B3g", "allowed_in": "Raman", "gruneisen_parameter": 1.74, "slope_cm-1_per_GPa": 3.6, "kinetic_energy_and_motion": "P 81%, Ni 19%; stretches Ni–P"}, {"frequency_cm-1": 349, "symmetry": "B2g", "allowed_in": "Raman", "gruneisen_parameter": 2.06, "slope_cm-1_per_GPa": 4.4, "kinetic_energy_and_motion": "P 55%, Ni 45%; stretches Ni–P"}, {"frequency_cm-1": 350, "symmetry": "Au", "allowed_in": "neither Raman nor infrared", "gruneisen_parameter": 2.03, "slope_cm-1_per_GPa": 4.4, "kinetic_energy_and_motion": "P 73%, Ni 27%; stretches Ni–P"}, {"frequency_cm-1": 352, "symmetry": "B2u", "allowed_in": "infrared", "gruneisen_parameter": 1.98, "slope_cm-1_per_GPa": 4.3, "kinetic_energy_and_motion": "P 70%, Ni 30%; stretches Ni–P"}, {"frequency_cm-1": 364, "symmetry": "B1u", "allowed_in": "infrared", "gruneisen_parameter": 2.18, "slope_cm-1_per_GPa": 4.9, "kinetic_energy_and_motion": "P 59%, Ni 41%; stretches Ni–P"}, {"frequency_cm-1": 364, "symmetry": "B2g", "allowed_in": "Raman", "gruneisen_parameter": 1.01, "slope_cm-1_per_GPa": 2.3, "kinetic_energy_and_motion": "P 90%; stretches P–P and Ni–P"}, {"frequency_cm-1": 365, "symmetry": "B3u", "allowed_in": "infrared", "gruneisen_parameter": 1.98, "slope_cm-1_per_GPa": 4.4, "kinetic_energy_and_motion": "P 82%, Ni 18%; stretches Ni–P"}, {"frequency_cm-1": 365, "symmetry": "Ag", "allowed_in": "Raman", "gruneisen_parameter": 1.85, "slope_cm-1_per_GPa": 4.2, "kinetic_energy_and_motion": "P 88%; stretches Ni–P"}, {"frequency_cm-1": 374, "symmetry": "B3g", "allowed_in": "Raman", "gruneisen_parameter": 2.04, "slope_cm-1_per_GPa": 4.7, "kinetic_energy_and_motion": "P 75%, Ni 25%; stretches Ni–P"}, {"frequency_cm-1": 376, "symmetry": "Au", "allowed_in": "neither Raman nor infrared", "gruneisen_parameter": 2.09, "slope_cm-1_per_GPa": 4.8, "kinetic_energy_and_motion": "P 66%, Ni 34%; stretches Ni–P"}, {"frequency_cm-1": 378, "symmetry": "B3u", "allowed_in": "infrared", "gruneisen_parameter": 1.6, "slope_cm-1_per_GPa": 3.7, "kinetic_energy_and_motion": "P 94%; stretches Ni–P"}, {"frequency_cm-1": 380, "symmetry": "B2u", "allowed_in": "infrared", "gruneisen_parameter": 1.82, "slope_cm-1_per_GPa": 4.3, "kinetic_energy_and_motion": "P 97%; stretches Ni–P"}, {"frequency_cm-1": 384, "symmetry": "B2g", "allowed_in": "Raman", "gruneisen_parameter": 1.78, "slope_cm-1_per_GPa": 4.2, "kinetic_energy_and_motion": "P 92%; stretches Ni–P"}, {"frequency_cm-1": 388, "symmetry": "B1g", "allowed_in": "Raman", "gruneisen_parameter": 1.77, "slope_cm-1_per_GPa": 4.2, "kinetic_energy_and_motion": "P 97%; stretches Ni–P"}], "bulk_modulus_GPa": 162, "percent_change_of_axes_for_1_percent_of_volume": {"a": 0.38, "b": 0.29, "c": 0.33}}, "ground_state": {"method": "r²SCAN", "program": "dft", "energy_above_hull_meV_per_atom": 17, "magnetic_order": "none"}, "notes_on_the_results": {"notes": ["If it's really a metal, free electrons largely hide the infrared lines.", "A separate calculation of its harmonic spectrum, by frozen waves, found no imaginary mode at its own wavevectors."]}, "run_times": {"this_property": ["r²SCAN relaxation in a fixed cell, 6 runs (16 atoms, 420 k-points): from 30 s to 46 s (both of those: 3 steps) on 16 vCPUs (Intel Xeon), summing to 3.6 min.", "r²SCAN DFPT Γ-point phonons with their ground state, 3 runs (16 atoms, 420 k-points): 24 to 67 min each on 16 vCPUs, summing to 2.2 h.", "Together these used 37 vCPU-hours."]}}